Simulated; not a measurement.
{"formula": "BaLaNpO6", "space_group": "P-31c", "property": "Bader charges", "method": {"name": "r²SCAN, with Bader's analysis of the density", "program": "our DFT code", "known_error": "In our tests on over 100 crystals, our DFT code's and VASP's mean charges of an element differed by 0.01 e in the median, and by about 0.3 e at most, in perchlorates, where our DFT code's match a calculation with all the electrons."}, "notes": ["A Bader charge is not an oxidation state: in a salt it's usually smaller, and in an alloy it also counts how the atoms share the space.", "Our own script averages the atoms' charges, and gives any maximum of the density on a bond between two like atoms of a non-metal or metalloid to those atoms.", "The values leave out spin–orbit coupling.", "The remaining notes are on the crystal's structure and ground state.", "Where empty 5f levels set the gap, that in r²SCAN can be far narrower than a hybrid functional's, and we haven't tested it against measurement.", "With spin–orbit coupling a gap in r²SCAN is usually too narrow, so it needn't be nearer the real one than the gap without."], "values": {"mean_charges_e": {"Ba": 1.68, "La": 2.16, "Np": 2.89, "O": -1.12}, "mean_basin_volumes_Å3": {"Ba": 26.8, "La": 20.4, "Np": 13.5, "O": 17.5}}, "structure": {"cell": {"a": 6.127, "c": 10.196}, "sites": [["Ba", "2b", 0, 0, 0], ["La", "2c", "1/3", "2/3", 0.25], ["Np", "2d", "2/3", "1/3", 0.25], ["O", "12i", 0.0468, 0.3969, 0.6447]], "relaxed_in": "r²SCAN", "starting_structure": "a calculated one from the Alexandria database"}, "ground_state": {"method": "r²SCAN", "program": "our DFT code", "energy_above_hull_meV_per_atom": 102, "magnetic_order": "none"}, "run_times": {"this_property": ["Our DFT code, r²SCAN single point with Bader charges (18 atoms, 144 k-points): 30 s on 4 vCPUs (Intel Xeon)."]}}